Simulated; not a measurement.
{"formula": "Ag3Bi3MnSe8", "space_group": "R-3m", "property": "magnetic ground state among collinear orders", "method": {"name": "r²SCAN+rVV10", "program": "dft", "known_error": "On metals of V to Ni other than oxides and halides in our tests, it told rightly whether a magnet has a net moment or is an antiferromagnet in 82 of 96, made strong magnets' net moments 14% too large on average, and gave moments to 13 of 22 that have no magnetic order. Its competing phases and elements may have used any of our builds. Put on one zero, their energies agreed within 0.13 meV per atom in nine of ten, but about one magnetic run in fifty ended in another state."}, "notes": ["The moments are spins alone, and a site's is that within a sphere whose radius is about 0.4 of its atom's shortest bond.", "A label such as Se2 counts that element's sites, in the structure's order.", "The values with spin–orbit coupling rest on a further run, with no atom moved and the spins started along c. All the others leave it out.", "The polarisation is averaged over about 0.1 eV.", "Moments that are too large can reverse the polarisation's sign, as they do in iron.", "In our tests, without rVV10, r²SCAN made most magnetic metals' net moments too large, a few by over half. A weak moment can be several times too large, and even a large one may not be real.", "Without a U, r²SCAN+rVV10 can turn an insulating sulfide or selenide with moments into a metal, as r²SCAN did GaV₄S₈ in our tests, though most such metals had no gap in HSE06 either."], "caution": "Some of these results are doubtful; see the notes after them.", "structure": {"cell": {"a": 8.136, "c": 19.504}, "sites": [["Ag", "9d", 0.5, 0, 0.5], ["Bi", "9e", 0.5, 0, 0], ["Mn", "3a", 0, 0, 0], ["Se", "6c", 0, 0, 0.2449], ["Se", "18h", 0.1486, 0.8514, 0.0799]], "relaxed_in": "r²SCAN+rVV10", "starting_structure": "a calculated one from the Alexandria database"}, "values": {"magnetic_order": "ferromagnetic", "kind_of_order_is_decided_in_this_method": true, "net_moment_μB_per_formula_unit": 3.32, "magnetisation_T": 0.1, "site_moments_μB": {"Mn": 3.81, "Se2": -0.08}, "spin_polarisation_at_fermi_level_percent": 54, "with_spin_orbit": {"sizes_of_spin_moments_μB": {"Mn": 3.81}, "net_spin_moment_μB_per_formula_unit": 3.29}, "without_it_on_the_same_k_points": {"sizes_of_spin_moments_μB": {"Mn": 3.81}, "net_spin_moment_μB_per_formula_unit": 3.29}, "list_of_orders": [{"order": "parallel spins", "energy_meV_per_magnetic_atom": 0}, {"order": "spins opposed in 1/6 of the Mn–Mn pairs at 8.02 Å", "energy_meV_per_magnetic_atom": 28}, {"order": "spins opposed in 1/3 of the Mn–Mn pairs at 8.02 Å", "energy_meV_per_magnetic_atom": 52}, {"order": "spins opposed in 2/3 of the Mn–Mn pairs at 8.02 Å", "energy_meV_per_magnetic_atom": 68}, {"order": "spins opposed in all of the Mn–Mn pairs at 8.02 Å", "energy_meV_per_magnetic_atom": 80}]}, "ground_state": {"method": "r²SCAN+rVV10", "program": "dft", "energy_above_hull_meV_per_atom": 45}, "notes_on_the_results": {"notes": ["By their coarse meshes of k-points, the list's energies can be several meV off.", "This is the lowest state found from seven collinear starts. The list's distances and energies, per Mn, are from rougher runs with fewer k-points, on the structure relaxed from parallel spins. With the two compared states relaxed and with the full k-points, the best other state of short period (spins opposed in 1/3 of the pairs at 8.02 Å) lies 41 meV per Mn higher. An order that turns over less often, as with two layers up and two down, or unevenly, as with one spin in four, lies closer to parallel spins, at +24 meV per Mn with the full k-points, but isn't counted as the best other state.", "The ground state's Fermi level lies about 0.5 eV below a gap of about 0.4 eV, with 2 holes between them for every 15 atoms. It isn't a half-metal: the minority spin has a gap of 0.71 eV, but the Fermi level lies 0.26 eV below it."]}}